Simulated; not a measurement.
{"formula": "LaCu0.25Al0.75O3", "space_group": "R-3c", "property": "random alloy", "of": {"alloy": "LaCu1-xAlxO3", "x": 0.75}, "method": {"name": "r²SCAN on a special quasirandom cell of 80 atoms, at 0 K and without the entropy of mixing; the gap is HSE06's without spin–orbit coupling, from that cell's highest filled level to its lowest empty one", "program": "The DFT code, and icet 4.0 for the arrangement", "known_error": "In our tests on nine magnetic oxides of copper, HSE06's gap was always wider than the measured one, by 1.4 eV on average."}, "notes": ["The gap is that of one small arrangement, whose outermost levels may lie on a few atoms, so it can differ in a larger cell.", "In our tests two codes' mixing energies differed by up to 1.3 meV per atom, which here would be 0.03 eV in the interaction parameter.", "Without a U, r²SCAN's gap in a compound with moments on an open d shell can be several times too narrow, or missing.", "HSE06 can hold up the moments of an open d shell, and open a false gap in a compound that is really a metal, or make a real gap far too wide.", "r²SCAN can choose the wrong magnetic order for an end member, or give one to a crystal that really has none.", "The cell holds only 4 Cu atoms, so it is a rough stand-in for a random alloy.", "The distances are means over each shared site's 6 nearest atoms.", "The formation energy is relative to double hcp La, fcc Al, fcc Cu and O₂ molecules."], "structure": {"cell": {"a": 5.404, "c": 13.146}, "sites": [["La", "6a", 0, 0, 0.25], [{"Cu": 0.25, "Al": 0.75}, "6b", 0, 0, 0], ["O", "18e", 0.4609, 0, 0.25]], "relaxed_in": "r²SCAN", "starting_structure": "one between the relaxed LaCuO3 and LaAlO3, both begun in the structure of LaCuO3, which is a measured one from the Crystallography Open Database"}, "values": {"band_gap_eV": 2.47, "mixing_energy_meV_per_atom": 19.8, "interaction_parameter_eV_per_shared_site": 0.528, "formation_energy_eV_per_atom": -3.259, "net_spin_moment_μB_per_atom": 0.0, "mean_sizes_of_spin_moments_in_atomic_spheres_μB": {"Cu": 0.94}, "density_g_per_cm3": 6.68, "volume_Å3_per_atom": 11.08, "volume_above_vegards_law_percent": 0.3, "mean_nearest_neighbour_distances_Å": {"Cu–O": 1.96, "Al–O": 1.91}}, "ground_state": {"method": "r²SCAN", "program": "dft", "energy_above_hull_meV_per_atom": 20}, "notes_on_the_results": {"notes": ["The cell's spins were started in the antiferromagnetic order that was found for LaCuO3. No other start was tried, so a lower state may exist, and a real alloy's spins may be disordered. The mixing energy is taken from each end member's own lowest state, which for LaAlO3 has no moments.", "The structure is the supercell's average, in LaCuO3's symmetry, and the atoms lie up to 0.09 Å from its sites. A learned potential took the relaxation's first steps, and DFT finished it."]}, "run_times": {"this_property": ["r²SCAN single point, 9 runs: from 8 s (10 atoms, 108 k-points, spin-polarised) to 42 s (20 atoms, 108 k-points, spin-polarised, light settings) on 4 vCPUs (AMD EPYC), summing to 2.2 min.", "r²SCAN single point, 3 runs (20 atoms, 108 k-points, spin-polarised, light settings): 10 to 15 s each on 16 vCPUs (AMD EPYC), summing to 36 s.", "r²SCAN relaxation, 4 runs (10 atoms): from 6 s (196 k-points, spin-polarised, 5 steps) to 10 s (7×7×7 k-mesh, spin-polarised, 5 steps) on 16 vCPUs (AMD EPYC), summing to 30 s.", "r²SCAN single point with band energies, 2 runs (10 atoms, 7×7×7 k-mesh, spin-polarised): 7 s (bands at 25 k-points) and 9 s (bands at 177 k-points) on 16 vCPUs (AMD EPYC).", "The learned potential PET-MAD, first guess at the structure, which DFT may not use (10 atoms): 9 s on 4 vCPUs (AMD EPYC).", "r²SCAN single point, 3 runs (10 atoms): from 4 s (108 k-points, spin-polarised) to 13 s (7×7×7 k-mesh) on 4 vCPUs (Intel Xeon), summing to 21 s.", "r²SCAN single point (80 atoms, 48 k-points, spin-polarised): 4.3 min on 16 vCPUs (Intel Xeon).", "r²SCAN relaxation, 2 runs (10 atoms): 17 s (4×4×4 k-mesh, 5 steps) and 21 s (108 k-points, 7 steps) on 4 vCPUs (Intel Xeon).", "r²SCAN relaxation (80 atoms, 3×3×3 k-mesh, spin-polarised, 5 steps): 3.4 min on 16 vCPUs (Intel Xeon).", "r²SCAN single point with band energies, 2 runs (10 atoms, 108 k-points): 10 s (bands at 8 k-points) and 17 s (bands at 66 k-points) on 4 vCPUs (Intel Xeon).", "r²SCAN single point with band energies, 2 runs (80 atoms, 48 k-points, spin-polarised): 5.8 min (bands at 28 k-points) and 6.3 min (bands at 37 k-points) on 16 vCPUs (Intel Xeon).", "The learned potential PET-OMat, relaxations of the shaken end members, with the choice of their supercell (80 atoms): 74 s on 4 vCPUs (AMD EPYC).", "icet and the learned potential PET-OMat, search for a special quasirandom structure, and its relaxation to start DFT from (80 atoms): 2.0 min on 4 vCPUs (AMD EPYC).", "HSE06 single point with band energies (80 atoms, 8 k-points, bands at 3 k-points, spin-polarised): 4.5 min on 32 vCPUs (Intel Xeon).", "Together these used 8.5 vCPU-hours.", "Its runs, timed or not, include those on its pure end members."]}}